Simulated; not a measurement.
{"formula": "GaF2", "space_group": "C2/c", "property": "dielectric response", "method": {"name": "r²SCAN perturbation theory, at 0 K", "program": "dft", "known_error": "In our tests against measurements, in r²SCAN, electronic permittivities of main-group and closed-shell compounds were typically 4% too high (65 crystals), and static ones from 20 to 40 were 16% off (20, mostly measured at room temperature)."}, "notes": ["The indices and the reflectance, at normal incidence, hold well below the gap and above the vibrations, and the polarisability is by Clausius and Mossotti's relation. A single permittivity is a mean over directions, and the single index and the reflectance follow from the mean electronic permittivity. The principal indices are listed lowest first, and the birefringence is their spread.", "Tensors have x along a and y in the plane of a and b, and a Born tensor is that of the atom at its site's listed position, with a row for each direction of the field. An element's sites are numbered in the structure's order.", "The listed frequencies are harmonic, at Γ and transverse, with each degenerate set given once. Stability away from Γ wasn't calculated.", "The remaining notes are on the crystal's structure and ground state.", "The gap of a halide in r²SCAN is typically 25 to 35% too narrow, by our tests."], "structure": {"cell": {"a": 12.691, "b": 4.897, "c": 5.381, "beta": 106.69}, "sites": [["Ga", "4c", 0.25, 0.25, 0], ["Ga", "4e", 0, 0.2469, 0.25], ["F", "8f", 0.1085, 0.1079, 0.9306], ["F", "8f", 0.2063, 0.4526, 0.681]], "relaxed_in": "r²SCAN", "starting_structure": "a calculated one from the Alexandria database"}, "values": {"static_permittivity": 23.7, "electronic_permittivity": 3.02, "ionic_permittivity": 20.7, "refractive_index": 1.74, "principal_refractive_indices": [1.702, 1.746, 1.762], "birefringence": 0.06, "reflectance_below_the_gap": 0.072, "electronic_polarisability_Å3_per_formula_unit": 3.84, "static_permittivity_tensor": [[17.3, 0, -12.7], [0, 13.2, 0], [-12.7, 0, 40.7]], "electronic_permittivity_tensor": [[2.93, 0, -0.08], [0, 3.05, 0], [-0.08, 0, 3.07]], "born_charges_e": [{"site": "Ga1", "mean": 3.39, "tensor": [[3.63, 0.01, 0.05], [0.1, 3.26, -0.22], [-0.01, -0.02, 3.29]]}, {"site": "Ga2", "mean": 1.84, "tensor": [[1.81, 0, -0.06], [0, 2.12, 0], [-0.05, 0, 1.6]]}, {"site": "F1", "mean": -1.38, "tensor": [[-1.63, -0.4, -0.03], [-0.46, -1.42, -0.4], [-0.02, -0.49, -1.08]]}, {"site": "F2", "mean": -1.24, "tensor": [[-1.09, -0.12, 0.03], [-0.14, -1.27, 0.46], [0.05, 0.46, -1.36]]}], "infrared_active_frequencies_cm-1": [32, 85, 110, 159, 167, 178, 196, 204, 214, 227, 270, 284, 351, 362, 492, 495, 506, 513], "permittivity_that_each_adds": [12.4, 1.53, 2.48, 0.01, 0.93, 0.11, 0.0, 1.4, 0.2, 0.67, 0.01, 0.01, 0.03, 0.29, 0.27, 0.16, 0.15, 0.05], "other_optical_frequencies_cm-1": [43, 90, 95, 118, 156, 161, 179, 202, 277, 292, 312, 345, 392, 478, 599], "highest_polar_longitudinal_frequency_cm-1": 581}, "ground_state": {"method": "r²SCAN", "program": "dft", "energy_above_hull_meV_per_atom": 96, "magnetic_order": "none"}, "notes_on_the_results": {"notes": ["Of the 20.7 that the ions add to the mean permittivity, 12.4 comes from the vibration at 32 cm⁻¹ (kinetic energy 81% Ga and 19% F) and 2.48 from that at 110 cm⁻¹ (67% Ga and 33% F). The polar vibrations' mean frequency, weighted by what each adds and taken over inverse squares, is 41 cm⁻¹.", "The lowest optical vibration's kinetic energy is 81% Ga and 19% F, and the highest one's 100% F.", "The structure's symmetry forbids piezoelectricity."]}, "run_times": {"this_property": ["r²SCAN DFPT Γ-point phonons, permittivity and Born charges with their ground state (12 atoms, 60 k-points, further k-points of its own for the field's response): 37 s on 16 vCPUs (Intel Xeon)."]}}